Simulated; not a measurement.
{"formula": "YAg3Ni4O12", "space_group": "Im-3", "property": "electric field gradients and quadrupole couplings", "method": {"name": "r²SCAN+U (U = 2.4 eV on Ni)", "program": "our DFT code", "known_error": "In our tests on 74 crystals, none a known magnet or with a U, 83 quadrupole couplings lay typically 10% from the measured ones, but small ones can be far off, and in four salts with nearly degenerate d orbitals Fe's Mössbauer splittings were mostly 1.6 to 3 times too large."}, "notes": ["The gradients are for atoms at rest. Vzz is the tensor's principal value of largest size. A coupling is the size of eQVzz/h, for the isotope's tabulated quadrupole moment Q (Stone, IAEA, INDC(NDS)-0833, 2021).", "The gradient at Ni is less sure than the known error says. In our repeats of gradients over 0.3 × 10²¹ V/m² that passed our other checks, our DFT code's and VASP's sizes differed by over a quarter at 17 of 48 sites of Ni and 12 of 44 of Ir, against 4% of all others.", "The gradients are those of the magnetic state, whose order, uneven filling of the orbitals or slight distortion can give a site a gradient or an asymmetry that the structure's symmetry forbids. Where it makes a site's atoms differ, the largest is given. An NQR line leaves out the hyperfine field of that order, which would split it.", "The remaining notes are on the crystal's structure and ground state.", "r²SCAN+U can choose the wrong magnetic order, or give one to a crystal that really has none."], "caution": "Some of these results are doubtful; see the notes after them.", "structure": {"cell": {"a": 7.373}, "sites": [["Ag", "6b", 0, 0.5, 0.5], ["Y", "2a", 0, 0, 0], ["Ni", "8c", 0.25, 0.25, 0.25], ["O", "24g", 0, 0.1782, 0.2931]], "relaxed_in": "r²SCAN+U (U = 2.4 eV on Ni)", "starting_structure": "a calculated one from the Open Quantum Materials Database"}, "values": {"sites": {"Ag": {"Vzz_1e21_V_per_m2": 6.82, "asymmetry": 0.73}, "Y": {"Vzz_1e21_V_per_m2": 0.0}, "Ni": {"Vzz_1e21_V_per_m2": -1.2, "asymmetry": 0.0, "isotope": "61Ni", "quadrupole_coupling_size_MHz": 4.69, "highest_NQR_line_MHz": 2.35}, "O": {"Vzz_1e21_V_per_m2": -13.4, "asymmetry": 0.08, "Vzz_axis": "along ⟨110⟩", "isotope": "17O", "quadrupole_coupling_size_MHz": 8.27, "highest_NQR_line_MHz": 2.48}}}, "ground_state": {"method": "r²SCAN+U", "program": "our DFT code", "energy_above_hull_meV_per_atom": 0, "magnetic_order": "ferromagnetic"}, "notes_on_the_results": {"notes": ["Among the atoms of O, Vzz lies along 6 different directions.", "By Löwdin's projections, O's p orbital along the axis of Vzz holds 1.86 electrons, and the two across it 1.56 each on average. These counts move charge from anions to cations, so they compare only between sites with like neighbours, and to about 0.03 electron. In our tests such counts followed large changes of a gradient, but not always those of about 10%.", "At Ag and Ni, a coarser mesh of k-points may change the gradient by up to a quarter, or by 0.04 × 10²¹ V/m² where it is small.", "The remaining notes are on the crystal's structure and ground state.", "The Ni ions lie on a symmetry axis and, by a rough count from the net moment, may have their d level partly filled, and no run started from a Jahn–Teller distortion that alternates from ion to ion. So r²SCAN+U could have missed a gap that needs such a distortion, or an order of the orbitals or charges.", "The electrons with a U may settle in several states, and this is the lowest that a search found in this cell.", "The crystal comes out as a metal with its U, which suits insulators: a U favours moments, and an order of charges or orbitals that would open a gap can be missed."]}, "run_times": {"this_property": ["Our DFT code, r²SCAN+U single point with electric field gradients, 2 runs (20 atoms, spin-polarised): 25 s (8×8×8 k-mesh) and 52 s (864 k-points) on 16 vCPUs (AMD EPYC).", "Our DFT code, r²SCAN+U single point (20 atoms, 8×8×8 k-mesh, spin-polarised): 42 s on 16 vCPUs (AMD EPYC).", "Together these used 32 vCPU-minutes."]}}